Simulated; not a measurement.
{"material": "BaTiO₃/CaTiO₃ on AgTa₀.₂₅Nb₀.₇₅O₃(001)", "family": "junctions of perovskite oxides", "design": {"substrate": "AgTa0.25Nb0.75O3", "face": "001", "first": "BaTiO3", "second": "CaTiO3"}, "junction": "BaTiO₃/CaTiO₃ on AgTa₀.₂₅Nb₀.₇₅O₃(001)", "structure": "perovskite", "substrate": "AgTa₀.₂₅Nb₀.₇₅O₃", "face": "(001)", "method": {"program": "dft", "version": "0.2.0 for most permittivities and relaxations of superlattices", "settings": "PAW at 520 eV. Each layer is relaxed in r²SCAN as a strained bulk crystal. Its band edges are those of a dielectric-dependent hybrid, which is PBE0 with its share of exact exchange set once to the inverse of the layer's electronic permittivity in r²SCAN. r²SCAN adds the shifts from a finer k-mesh and from spin–orbit coupling. The potentials at the atoms of an r²SCAN superlattice line up the two layers, whose middles are held while the interfaces relax, and the barriers are the mean of its two interfaces'."}, "check_against_measurements": {"summary": "The barrier for holes was compared with five measured junctions (Schafranek et al., 2011; Treske et al., 2015; Baniecki et al., 2017; Kim et al., 2019; Hoffmann et al., 2026), which are too few for a verdict. Two of the five are photoemission values that their authors think 0.3 and 0.4 eV too small, and two more junctions were left out since laboratories disagree. Its mean error was 0.58 eV in a value, more than the measured values' mean size of 0.34 eV, and 0.43 eV in a change between two junctions, which beats predicting no change (0.73 eV) only through one of the five. Two barriers calculated as 1.1 eV were measured as 0.16 and 0.30 eV, and one calculated as −0.54 eV as 0.15 eV. HSE06, which hadn't been chosen beforehand, did better on the same five, with 0.37 eV in a value and 0.16 eV in a change. The barrier for electrons did worse than predicting no change, with a mean error of 1.2 eV on six junctions, whose values were derived from valence offsets and gaps, or from tunnelling fits that their authors call underestimates (Kim et al., 2017 and 2019; Cho et al., 2021). Alloys and the gaps are unchecked.", "properties": {"barrier for holes": {"bar": "missed, with too few cases, an error in a change of 0.43 eV, against a bar of 0.35 and 0.73 for predicting no change, and an error in a value of 0.58 eV, against a bar of 0.17", "least_change_taken_as_resolved": "0.75 eV"}}, "failed": {"barrier for electrons": "an error in a change of 0.83 eV, against a bar of 0.13 and 0.27 for predicting no change"}}, "warnings": "An alloy is one small ordered cell, the interfaces are undoped, and the atoms don't vibrate. Whether a layer could be grown, or would relax its strain, separate or take another structure, is untested. Each bulk layer keeps a centre of inversion, so a ferroelectric is calculated unpolarised. The superlattice's free planes can polarise. In five junctions with a titanate, barring their moves in the plane changed the r²SCAN line-up by up to 0.05 eV. Relaxed in the DFT code's r²SCAN, eleven alloys' lattice constants lay from 0.1% below to 0.8% above the interpolated ones, so an alloy's strains can be out by that much. Two B cations in equal amounts are in rock-salt order, whose gap may be far from a random alloy's. The layers share an AO plane at one interface and a BO₂ plane at the other, and the barriers are the mean of the two. Those planes leave no charge even where the cations' valences differ, so any electron gas is left out.", "definitions": "The barrier for electrons is the second layer's conduction edge less the first's, and that for holes is the first's valence edge less the second's. Of the four methods, the last is the result, and the only one that the check against measurements speaks of. The substrate only sets the lattice in the plane. Strain is positive under tension, against a lattice that in an alloy is interpolated linearly between calculated ones.", "barriers_from_the_first_layer_into_the_second_eV": {"r²SCAN": {"electrons": 0.305, "holes": 0.188}, "HSE06": {"electrons": 0.387, "holes": 0.149}, "dielectric-dependent hybrid": {"electrons": 0.396, "holes": 0.193}, "that hybrid with spin–orbit coupling": {"electrons": 0.405, "holes": 0.19}}, "calculated_alignment": "straddling (type I)", "layers": [{"material": "BaTiO₃", "is_an_ordered_model_of_an_alloy": false, "strains_along_the_cell_vectors_in_the_plane_percent": [-1.66, -1.66], "principal_strains_in_the_plane_percent": [-1.66, -1.66], "strain_along_the_growth_percent": 1.26, "mean_bonds_A": {"Ti–O": 1.983}, "mean_B_O_B_angles_degrees": {"in the plane": 180.0, "across the plane": 180.0}, "electronic_permittivity_r2scan": 6.01, "share_of_exact_exchange": 0.166, "orbitals_of_the_edges_r2scan": {"valence": {"O 2p": 1.0}, "conduction": {"Ti 3d": 1.0}}, "gap_eV": {"r²SCAN": 2.162, "HSE06": 3.224, "dielectric-dependent hybrid": 3.208, "that hybrid with spin–orbit coupling": 3.197}, "structure_before_relaxing_A": {"symbols": ["O", "O", "O", "O", "O", "O", "O", "O", "O", "O", "O", "O", "Ti", "Ti", "Ti", "Ti", "Ba", "Ba", "Ba", "Ba"], "cell": [[5.555, 0.0, 0.0], [0.0, 5.555, 0.0], [0.0, 0.0, 8.06883]], "positions": [[1.249875, 1.527625, -0.201743], [4.027375, 1.249875, 0.201743], [1.527625, 4.305125, -0.201743], [4.305125, 4.027375, 0.201743], [0.277719, 0.0, 2.017207], [2.499781, 2.7775, 2.017207], [1.249875, 1.527625, 4.236158], [4.027375, 1.249875, 3.832672], [1.527625, 4.305125, 4.236158], [4.305125, 4.027375, 3.832672], [-0.277719, 0.0, 6.051622], [3.055219, 2.7775, 6.051622], [0.0, 0.0, 0.0], [2.7775, 2.7775, 0.0], [0.0, 0.0, 4.034415], [2.7775, 2.7775, 4.034415], [2.7775, 0.0, 2.017207], [0.0, 2.7775, 2.017207], [2.7775, 0.0, 6.051622], [0.0, 2.7775, 6.051622]]}, "structure_after_relaxing_A": {"symbols": ["O", "O", "O", "O", "O", "O", "O", "O", "O", "O", "O", "O", "Ti", "Ti", "Ti", "Ti", "Ba", "Ba", "Ba", "Ba"], "cell": [[5.555, 0.0, 0.0], [0.0, 5.555, 0.0], [0.0, 0.0, 8.088409]], "positions": [[1.388738, 1.38878, 8.088371], [4.166238, 1.38872, 3.8e-05], [1.388762, 4.16628, 8.088371], [4.166262, 4.16622, 3.8e-05], [-1.8e-05, -4.8e-05, 2.022102], [2.777518, 2.777452, 2.022102], [1.388738, 1.38878, 4.044243], [4.166238, 1.38872, 4.044166], [1.388762, 4.16628, 4.044243], [4.166262, 4.16622, 4.044166], [5.555018, 4.8e-05, 6.066307], [2.777482, 2.777548, 6.066307], [0.0, 0.0, -0.0], [2.7775, 2.7775, -0.0], [0.0, 0.0, 4.044205], [2.7775, 2.7775, 4.044205], [2.777435, -2.6e-05, 2.022102], [6.5e-05, 2.777474, 2.022102], [2.777565, 2.6e-05, 6.066307], [-6.5e-05, 2.777526, 6.066307]]}}, {"material": "CaTiO₃", "is_an_ordered_model_of_an_alloy": false, "strains_along_the_cell_vectors_in_the_plane_percent": [2.85, 2.85], "principal_strains_in_the_plane_percent": [2.85, 2.85], "strain_along_the_growth_percent": -1.74, "mean_bonds_A": {"Ti–O": 1.98}, "mean_B_O_B_angles_degrees": {"in the plane": 156.8, "across the plane": 152.8}, "electronic_permittivity_r2scan": 5.7, "share_of_exact_exchange": 0.175, "orbitals_of_the_edges_r2scan": {"valence": {"O 2p": 0.993}, "conduction": {"O 2p": 0.021, "Ti 3d": 0.978}}, "gap_eV": {"r²SCAN": 2.655, "HSE06": 3.76, "dielectric-dependent hybrid": 3.797, "that hybrid with spin–orbit coupling": 3.791}, "structure_before_relaxing_A": {"symbols": ["O", "O", "O", "O", "O", "O", "O", "O", "O", "O", "O", "O", "Ti", "Ti", "Ti", "Ti", "Ca", "Ca", "Ca", "Ca"], "cell": [[5.555, 0.0, 0.0], [0.0, 5.555, 0.0], [0.0, 0.0, 7.510238]], "positions": [[1.249875, 1.527625, -0.18776], [4.027375, 1.249875, 0.18776], [1.527625, 4.305125, -0.18776], [4.305125, 4.027375, 0.18776], [0.277744, 0.0, 1.87756], [2.499756, 2.7775, 1.87756], [1.249875, 1.527625, 3.942879], [4.027375, 1.249875, 3.567359], [1.527625, 4.305125, 3.942879], [4.305125, 4.027375, 3.567359], [-0.277744, 0.0, 5.632679], [3.055244, 2.7775, 5.632679], [0.0, 0.0, 0.0], [2.7775, 2.7775, 0.0], [0.0, 0.0, 3.755119], [2.7775, 2.7775, 3.755119], [2.7775, 0.0, 1.87756], [0.0, 2.7775, 1.87756], [2.7775, 0.0, 5.632679], [0.0, 2.7775, 5.632679]]}, "structure_after_relaxing_A": {"symbols": ["O", "O", "O", "O", "O", "O", "O", "O", "O", "O", "O", "O", "Ti", "Ti", "Ti", "Ti", "Ca", "Ca", "Ca", "Ca"], "cell": [[5.555, 0.0, 0.0], [0.0, 5.555, 0.0], [0.0, 0.0, 7.505313]], "positions": [[1.207617, 1.573137, 7.195648], [3.985117, 1.204363, 0.309665], [1.569883, 4.350637, 7.195648], [4.347383, 3.981863, 0.309665], [0.441036, 0.106274, 1.876328], [2.336464, 2.883774, 1.876328], [1.207617, 1.573137, 4.062321], [3.985117, 1.204363, 3.442992], [1.569883, 4.350637, 4.062321], [4.347383, 3.981863, 3.442992], [5.113964, -0.106274, 5.628985], [3.218536, 2.671226, 5.628985], [0.0, 0.0, -0.0], [2.7775, 2.7775, -0.0], [-0.0, 0.0, 3.752657], [2.7775, 2.7775, 3.752657], [2.819953, -0.212924, 1.876328], [-0.042453, 2.564576, 1.876328], [2.735047, 0.212924, 5.628985], [0.042453, 2.990424, 5.628985]]}}], "superlattice": {"thicknesses_A": {"BaTiO₃": 22.2, "CaTiO₃": 24.4}, "atoms_held": [1, 3, 6, 8, 11, 14, 17, 20, 23, 26, 29, 31, 34, 36, 39, 42, 45, 48, 51, 53, 56, 59, 63, 66, 70, 73, 76, 79, 82, 85, 89, 92, 95, 98, 102, 105, 108, 111, 115, 118], "structure_before_relaxing_A": {"symbols": ["O", "O", "O", "O", "O", "O", "O", "O", "O", "O", "O", "O", "O", "O", "O", "O", "O", "O", "O", "O", "O", "O", "O", "O", "O", "O", "O", "O", "O", "O", "O", "O", "O", "Ti", "Ti", "Ti", "Ti", "Ti", "Ti", "Ti", "Ti", "Ti", "Ti", "Ti", "Ba", "Ba", "Ba", "Ba", "Ba", "Ba", "Ba", "Ba", "Ba", "Ba", "Ba", "O", "O", "O", "O", "O", "O", "O", "O", "O", "O", "O", "O", "O", "O", "O", "O", "O", "O", "O", "O", "O", "O", "O", "O", "O", "O", "O", "O", "O", "O", "O", "O", "O", "O", "O", "O", "O", "O", "O", "Ti", "Ti", "Ti", "Ti", "Ti", "Ti", "Ti", "Ti", "Ti", "Ti", "Ti", "Ti", "Ti", "Ca", "Ca", "Ca", "Ca", "Ca", "Ca", "Ca", "Ca", "Ca", "Ca", "Ca", "Ca", "Ca"], "cell": [[5.555, 0.0, 0.0], [0.0, 5.555, 0.0], [0.0, 0.0, 46.635392]], "positions": [[1.388738, 1.38878, 46.635354], [1.388738, 1.38878, 8.088371], [1.388738, 1.38878, 16.17678], [4.166238, 1.38872, 8.088447], [4.166238, 1.38872, 16.176856], [1.388762, 4.16628, 46.635354], [1.388762, 4.16628, 8.088371], [1.388762, 4.16628, 16.17678], [4.166262, 4.16622, 8.088447], [4.166262, 4.16622, 16.176856], [5.554982, 5.554952, 2.022102], [5.554982, 5.554952, 10.110511], [5.554982, 5.554952, 18.19892], [2.777518, 2.777452, 2.022102], [2.777518, 2.777452, 10.110511], [2.777518, 2.777452, 18.19892], [1.388738, 1.38878, 4.044243], [1.388738, 1.38878, 12.132652], [1.388738, 1.38878, 20.221061], [4.166238, 1.38872, 4.044166], [4.166238, 1.38872, 12.132575], [4.166238, 1.38872, 20.220984], [1.388762, 4.16628, 4.044243], [1.388762, 4.16628, 12.132652], [1.388762, 4.16628, 20.221061], [4.166262, 4.16622, 4.044166], [4.166262, 4.16622, 12.132575], [4.166262, 4.16622, 20.220984], [1.8e-05, 4.8e-05, 6.066307], [1.8e-05, 4.8e-05, 14.154716], [2.777482, 2.777548, 6.066307], [2.777482, 2.777548, 14.154716], [2.777482, 2.777548, 22.243125], [0.0, 0.0, -0.0], [0.0, 0.0, 8.088409], [0.0, 0.0, 16.176818], [2.7775, 2.7775, 8.088409], [2.7775, 2.7775, 16.176818], [0.0, 0.0, 4.044205], [0.0, 0.0, 12.132614], [0.0, 0.0, 20.221023], [2.7775, 2.7775, 4.044205], [2.7775, 2.7775, 12.132614], [2.7775, 2.7775, 20.221023], [2.777435, 5.554974, 2.022102], [2.777435, 5.554974, 10.110511], [2.777435, 5.554974, 18.19892], [6.5e-05, 2.777474, 2.022102], [6.5e-05, 2.777474, 10.110511], [6.5e-05, 2.777474, 18.19892], [2.777565, 2.6e-05, 6.066307], [2.777565, 2.6e-05, 14.154716], [5.554935, 2.777526, 6.066307], [5.554935, 2.777526, 14.154716], [5.554935, 2.777526, 22.243125], [1.207617, 1.573137, 23.809788], [1.207617, 1.573137, 31.315101], [1.207617, 1.573137, 38.820414], [3.985117, 1.204363, 24.429118], [3.985117, 1.204363, 31.934431], [3.985117, 1.204363, 39.439744], [3.985117, 1.204363, 0.309665], [1.569883, 4.350637, 23.809788], [1.569883, 4.350637, 31.315101], [1.569883, 4.350637, 38.820414], [4.347383, 3.981863, 24.429118], [4.347383, 3.981863, 31.934431], [4.347383, 3.981863, 39.439744], [4.347383, 3.981863, 0.309665], [0.441036, 0.106274, 25.995781], [0.441036, 0.106274, 33.501094], [0.441036, 0.106274, 41.006407], [2.336464, 2.883774, 25.995781], [2.336464, 2.883774, 33.501094], [2.336464, 2.883774, 41.006407], [1.207617, 1.573137, 28.181774], [1.207617, 1.573137, 35.687087], [1.207617, 1.573137, 43.1924], [3.985117, 1.204363, 27.562445], [3.985117, 1.204363, 35.067758], [3.985117, 1.204363, 42.573071], [1.569883, 4.350637, 28.181774], [1.569883, 4.350637, 35.687087], [1.569883, 4.350637, 43.1924], [4.347383, 3.981863, 27.562445], [4.347383, 3.981863, 35.067758], [4.347383, 3.981863, 42.573071], [5.113964, 5.448726, 22.243125], [5.113964, 5.448726, 29.748438], [5.113964, 5.448726, 37.253751], [5.113964, 5.448726, 44.759064], [3.218536, 2.671226, 29.748438], [3.218536, 2.671226, 37.253751], [3.218536, 2.671226, 44.759064], [0.0, 0.0, 24.119453], [0.0, 0.0, 31.624766], [0.0, 0.0, 39.130079], [2.7775, 2.7775, 24.119453], [2.7775, 2.7775, 31.624766], [2.7775, 2.7775, 39.130079], [2.7775, 2.7775, -0.0], [0.0, 0.0, 27.87211], [0.0, 0.0, 35.377423], [0.0, 0.0, 42.882736], [2.7775, 2.7775, 27.87211], [2.7775, 2.7775, 35.377423], [2.7775, 2.7775, 42.882736], [2.819953, 5.342076, 25.995781], [2.819953, 5.342076, 33.501094], [2.819953, 5.342076, 41.006407], [5.512547, 2.564576, 25.995781], [5.512547, 2.564576, 33.501094], [5.512547, 2.564576, 41.006407], [2.735047, 0.212924, 22.243125], [2.735047, 0.212924, 29.748438], [2.735047, 0.212924, 37.253751], [2.735047, 0.212924, 44.759064], [0.042453, 2.990424, 29.748438], [0.042453, 2.990424, 37.253751], [0.042453, 2.990424, 44.759064]]}, "structure_after_relaxing_A": {"symbols": ["O", "O", "O", "O", "O", "O", "O", "O", "O", "O", "O", "O", "O", "O", "O", "O", "O", "O", "O", "O", "O", "O", "O", "O", "O", "O", "O", "O", "O", "O", "O", "O", "O", "Ti", "Ti", "Ti", "Ti", "Ti", "Ti", "Ti", "Ti", "Ti", "Ti", "Ti", "Ba", "Ba", "Ba", "Ba", "Ba", "Ba", "Ba", "Ba", "Ba", "Ba", "Ba", "O", "O", "O", "O", "O", "O", "O", "O", "O", "O", "O", "O", "O", "O", "O", "O", "O", "O", "O", "O", "O", "O", "O", "O", "O", "O", "O", "O", "O", "O", "O", "O", "O", "O", "O", "O", "O", "O", "O", "Ti", "Ti", "Ti", "Ti", "Ti", "Ti", "Ti", "Ti", "Ti", "Ti", "Ti", "Ti", "Ti", "Ca", "Ca", "Ca", "Ca", "Ca", "Ca", "Ca", "Ca", "Ca", "Ca", "Ca", "Ca", "Ca"], "cell": [[5.555, 0.0, 0.0], [0.0, 5.555, 0.0], [0.0, 0.0, 46.635392]], "positions": [[1.364256, 1.371733, 46.45453], [1.388738, 1.38878, 8.088371], [1.382655, 1.389983, 16.16938], [4.166238, 1.38872, 8.088447], [4.16454, 1.390452, 16.183666], [1.412754, 4.149148, 46.454526], [1.388762, 4.16628, 8.088371], [1.384242, 4.168666, 16.164053], [4.166262, 4.16622, 8.088447], [4.165267, 4.166412, 16.180712], [5.618148, 5.554752, 2.037901], [5.554982, 5.554952, 10.110511], [5.573811, 5.539843, 18.195843], [2.714095, 2.777213, 2.037842], [2.777518, 2.777452, 10.110511], [2.742166, 2.777215, 18.182739], [1.389135, 1.390241, 4.070045], [1.388738, 1.38878, 12.132652], [1.404394, 1.316051, 20.285914], [4.168512, 1.393634, 4.030944], [4.166238, 1.38872, 12.132575], [4.15656, 1.362321, 20.149752], [1.388241, 4.167736, 4.070031], [1.388762, 4.16628, 12.132652], [1.403604, 4.161025, 20.301861], [4.163876, 4.171146, 4.030941], [4.166262, 4.16622, 12.132575], [4.125605, 4.159031, 20.194482], [-0.006562, 0.002189, 6.072683], [1.8e-05, 4.8e-05, 14.154716], [2.783996, 2.779687, 6.072565], [2.777482, 2.777548, 14.154716], [2.890815, 2.669528, 22.160598], [-0.027056, 0.089652, -0.006365], [0.0, 0.0, 8.088409], [0.00229, -0.004682, 16.168377], [2.7775, 2.7775, 8.088409], [2.77396, 2.77437, 16.178494], [0.006823, 0.009234, 4.046651], [0.0, 0.0, 12.132614], [0.000154, 0.044724, 20.215778], [2.770506, 2.786728, 4.046741], [2.7775, 2.7775, 12.132614], [2.802631, 2.821881, 20.227278], [2.777933, 5.572261, 2.043743], [2.777435, 5.554974, 10.110511], [2.774376, 5.559378, 18.183939], [-0.000657, 2.794783, 2.043699], [6.5e-05, 2.777474, 10.110511], [-0.001693, 2.781411, 18.184211], [2.779268, 0.002294, 6.073048], [2.777565, 2.6e-05, 14.154716], [5.553173, 2.779798, 6.073041], [5.554935, 2.777526, 14.154716], [5.567773, 2.783548, 22.16514], [1.302637, 1.54306, 24.050581], [1.207617, 1.573137, 31.315101], [1.165667, 1.552919, 38.809751], [4.054935, 1.296072, 24.36068], [3.985117, 1.204363, 31.934431], [3.982837, 1.145284, 39.44147], [4.155163, 1.347591, 0.109549], [1.64758, 4.424818, 23.833843], [1.569883, 4.350637, 31.315101], [1.611803, 4.330421, 38.809704], [4.388678, 4.046364, 24.37408], [4.347383, 3.981863, 31.934431], [4.349622, 3.922897, 39.441623], [4.17681, 4.125206, 0.10967], [0.425392, 0.018673, 26.014175], [0.441036, 0.106274, 33.501094], [0.443922, 0.113614, 41.005782], [2.390292, 2.946128, 26.001976], [2.336464, 2.883774, 33.501094], [2.333384, 2.891167, 41.005735], [1.155478, 1.573932, 28.160449], [1.207617, 1.573137, 35.687087], [1.161319, 1.65295, 43.169148], [3.986792, 1.141517, 27.5419], [3.985117, 1.204363, 35.067758], [3.910677, 1.195621, 42.59922], [1.641552, 4.34246, 28.218449], [1.569883, 4.350637, 35.687087], [1.615992, 4.430464, 43.169167], [4.385281, 3.912508, 27.604173], [4.347383, 3.981863, 35.067758], [4.421647, 3.973079, 42.599363], [5.312441, 5.573017, 22.174465], [5.112612, 5.435091, 29.75246], [5.113964, 5.448726, 37.253751], [5.203057, 5.482991, 44.753294], [3.228826, 2.631089, 29.753102], [3.218536, 2.671226, 37.253751], [3.129163, 2.705484, 44.753263], [0.093008, -0.114971, 24.131227], [0.0, 0.0, 31.624766], [-0.021459, 0.10906, 39.118859], [2.777116, 2.665595, 24.148575], [2.7775, 2.7775, 31.624766], [2.798205, 2.886634, 39.11873], [2.804271, 2.867121, -0.006286], [-0.03254, 0.121008, 27.883388], [0.0, 0.0, 35.377423], [0.049587, -0.142494, 42.867408], [2.812333, 2.922761, 27.894711], [2.7775, 2.7775, 35.377423], [2.72769, 2.634992, 42.867428], [2.82295, 5.375398, 25.905122], [2.819953, 5.342076, 33.501094], [2.816114, 5.312514, 41.037086], [5.559119, 2.582479, 26.00249], [5.512547, 2.564576, 33.501094], [5.515932, 2.535068, 41.037075], [2.838108, 0.057696, 22.051597], [2.732616, 0.257512, 29.74987], [2.735047, 0.212924, 37.253751], [2.801449, 0.122781, 44.817597], [0.048923, 3.028515, 29.745323], [0.042453, 2.990424, 37.253751], [-0.024289, 2.900358, 44.817548]]}}, "run_times": ["r²SCAN relaxation of a strained layer in the DFT code, 4 runs (20 atoms): 26 to 61 s each on 16 vCPUs (AMD EPYC, Intel Xeon).", "r²SCAN bands and permittivity of a strained layer in the DFT code (20 atoms): 488 s on 16 vCPUs (Intel Xeon).", "r²SCAN, HSE06, dielectric-dependent hybrid and spin–orbit levels of a strained layer in the DFT code, 2 runs (20 atoms): 92 to 98 s each on 16 vCPUs (AMD EPYC).", "r²SCAN bands and permittivity of a strained layer in the DFT code (20 atoms): 68 s on 16 vCPUs (AMD EPYC).", "r²SCAN relaxation of the superlattice (120 atoms): 257 s on 16 vCPUs (Intel Xeon)."]}